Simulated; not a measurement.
{"formula": "Ba2YCu3O6", "space_group": "P4/mmm", "property": "relaxed structure and formation energy", "method": {"name": "r²SCAN", "program": "dft", "known_error": "On oxides and halides in our tests, it missed measured formation enthalpies by 0.07 eV per atom and volumes by 1% on average. Its competing phases and elements may have used one too. Put on one zero, their energies agreed within 0.13 meV per atom in nine of ten, but about one magnetic run in fifty ended in another state."}, "notes": ["A learned potential took the relaxation's first steps, and DFT finished it. No distortion of lower symmetry was looked for, except any that an order of spins or orbitals brings, so the crystal may be unstable against one.", "The hull is built from a list of measured and predicted phases of these elements, in the same method. Most of those were relaxed by a learned potential and then loosely by DFT, which in a few left the potential's cell as it was.", "In our tests the cohesive energies of 22 transition metals missed by 0.4 eV per atom on average, and a compound carries its elements' errors in proportion.", "A label such as Cu1 counts that element's sites, in the structure's order.", "r²SCAN binds monovalent Cu in oxides too weakly against divalent Cu and the metal, by about 0.1 eV for each Cu atom in our test against measurement. So it makes Cu₂O unstable against CuO and Cu, though the real one is stable.", "Its gap is called direct or indirect in the zone of the magnetic cell, which is twice as large as the crystal's primitive cell and folds its bands.", "r²SCAN can choose the wrong magnetic order, or give one to a crystal that really has none."], "caution": "Some of these results are doubtful; see the notes after them.", "structure": {"cell": {"a": 3.846, "c": 11.898}, "sites": [["Ba", "2g", 0, 0, 0.3061], ["Y", "1a", 0, 0, 0], ["Cu", "1d", 0.5, 0.5, 0.5], ["Cu", "2h", 0.5, 0.5, 0.1352], ["O", "2h", 0.5, 0.5, 0.3489], ["O", "4i", 0, 0.5, 0.1205]], "relaxed_in": "r²SCAN", "before_relaxation": {"source": "a calculated one from the Materials Project", "space_group": "P4/mmm", "cell": {"a": 3.891, "c": 12.123}, "sites": [["Ba", "2g", 0, 0, 0.3029], ["Y", "1a", 0, 0, 0], ["Cu", "1d", 0.5, 0.5, 0.5], ["Cu", "2h", 0.5, 0.5, 0.1319], ["O", "2h", 0.5, 0.5, 0.3507], ["O", "4i", 0, 0.5, 0.1209]]}}, "values": {"formation_energy_eV_per_atom": -2.131, "energy_above_hull_meV_per_atom": 0, "cohesive_energy_eV_per_atom": 5.21, "band_gap_eV": 0.15, "gap_is_direct": false, "least_direct_gap_eV": 0.61, "density_g_per_cm3": 6.13, "volume_Å3_per_atom": 14.67, "magnetic_order": "antiferromagnetic", "kind_of_order_is_decided_in_this_method": true, "net_moment_μB_per_formula_unit": 0.0, "dimensions_of_bonding": 3, "is_polar": false, "nearest_neighbours_Å": {"Cu–O": 1.8, "Y–O": 2.4, "Ba–O": 2.77}, "neighbours": {"Ba": "8 O (4 at 2.77 and 4 at 2.93 Å)", "Y": "8 O at 2.40 Å [YO₈ cube]", "Cu1": "2 O at 1.80 Å (180° apart)", "Cu2": "5 O (4 at 1.93 and 1 at 2.54 Å)", "O1": "2 Cu at 1.80 and 2.54 Å and 4 Ba at 2.77 Å", "O2": "2 Cu at 1.93 Å (170° apart), 2 Y at 2.40 Å and 2 Ba at 2.93 Å"}, "shortest_distances_of_other_pairs_Å": {"Y–Cu": 3.16, "Cu–Cu": 3.22, "Ba–Cu": 3.4, "Ba–Y": 3.64, "Ba–Ba": 3.85, "Y–Y": 3.85}, "lowest_mixture_of_other_formulas": [{"formula": "BaY2CuO5", "space_group": "Pnma", "share_of_atoms": 0.3, "formation_energy_eV_per_atom": -2.987, "structure_is_from": "the Materials Project"}, {"formula": "BaCu2O2", "space_group": "I4_1/amd", "share_of_atoms": 0.25, "formation_energy_eV_per_atom": -1.495, "structure_is_from": "the Materials Project"}, {"formula": "Ba2YCu4O8", "space_group": "Cmmm", "share_of_atoms": 0.25, "formation_energy_eV_per_atom": -1.899, "structure_is_from": "the Materials Project"}, {"formula": "BaCuO2", "space_group": "Cmcm", "share_of_atoms": 0.2, "formation_energy_eV_per_atom": -1.864, "structure_is_from": "the Materials Project"}], "energy_above_that_mixture_meV_per_atom": -14}, "measured": ["The measured magnetic order is antiferromagnetic, k = (1/2, 1/2, 0), at 40 K, by neutron diffraction, on coaligned single crystals (Náfrádi et al., arXiv:1601.01076, 2016).", "The measured ordered moment of its Cu atoms is 0.66 μB, on the magnetic Cu site, the largest, by neutron diffraction (from a paper on the web site osti.gov).", "The measured Néel temperature is 420 K, by neutron diffraction, on coaligned single crystals (Náfrádi et al., arXiv:1601.01076, 2016).", "The measured hyperfine field of its Cu atoms is 8 T, at the planar Cu site, the largest, by zero-field NMR (quoted by Dooglav et al., arXiv:cond-mat/0309698, 2003).", "A real order can be non-collinear, or repeat over a longer distance than any of the few arrangements that are calculated.", "An ordered moment that is measured by neutrons includes the orbital part, and in an antiferromagnet is lowered by zero-point fluctuations of the spins, while a calculated one is the spin within a sphere.", "Measured: density 6.19 g/cm³ (tetragonal oxygen-defect perovskite, single crystal, X-ray density from cell, single-crystal X-ray diffraction).", "Measured: optical gap 1.5 eV (single crystal, 300 K, approximate absorption edge, reflectance-derived optical conductivity).", "Measured: optical gap 1.7 eV (charge-transfer gap, approximate).", "Measured: optical gap 1.7 eV (tetragonal, charge-transfer gap of semiconducting phase).", "Measured: volume 14.75 Å³/atom (diffraction)."], "notes_on_the_results": {"notes": ["One compound that might be among its lowest competing phases, Ba₁₄Y₇Cu₂₀O₄₂ (from the Materials Project, space group P1, with 83 atoms in its primitive cell), went uncalculated, so the energy above the hull may be too low.", "The formation energy is relative to bcc Ba, hcp Y (ferromagnetic in r²SCAN, unlike the real metal; the moments lower it by about 40 meV per atom), fcc Cu and O₂ molecules.", "Learned potentials relaxed some other structures of this formula and put them higher, and DFT didn't calculate them. The nearest are in space groups Pmm2 and P-4m2, and are estimated to lie about 110 and 245 meV per atom higher.", "The relaxed crystal is itself among the listed phases, one from the Materials Project, and the Materials Project or the COD lists a sample in its space group.", "Without a U, the gap in r²SCAN of a compound with moments on an open d shell can be several times too narrow."]}, "run_times": {"relaxation_and_ground_state": ["r²SCAN single point, 12 runs: from 10 s (12 atoms, 144 k-points, light settings) to 34 s (24 atoms, 72 k-points, spin-polarised, light settings) on 4 vCPUs (AMD EPYC), summing to 4.3 min.", "r²SCAN single point, 4 runs (spin-polarised): from 14 s (12 atoms, 486 k-points) to 30 s (24 atoms, 72 k-points, light settings) on 16 vCPUs (AMD EPYC), summing to 74 s.", "r²SCAN relaxation, 3 runs: from 8 s (12 atoms, 196 k-points, 6 steps) to 22 s (24 atoms, 100 k-points, spin-polarised, 5 steps) on 16 vCPUs (AMD EPYC), summing to 45 s.", "r²SCAN single point with band energies, 2 runs (24 atoms, 100 k-points, spin-polarised): 16 s (bands at 6 k-points) and 24 s (bands at 59 k-points) on 16 vCPUs (AMD EPYC).", "Together these used 60 vCPU-minutes."]}}